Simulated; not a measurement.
{"formula": "Mo2MnB2", "space_group": "P4/mbm", "property": "surface energy and work function", "of": {"face": "(2 0 1)", "termination": "B, with Mo at 0.17 Å beneath it as cut"}, "method": {"name": "r²SCAN on a slab", "program": "dft", "known_error": "In our r²SCAN tests on four faces of Fe and Ni, work functions were 0.25 to 1.0 eV too low, and Fe's mean surface energy matched measurement; other magnets' are untested."}, "notes": ["Those differ slightly, which adds to the error of any difference between the runs, and can by itself fail a check.", "The slab was started in the crystal's magnetic order, and no other was tried at the face.", "The surface stress is rough: in our test on one face of a metal, it went from 0.8 to 1.9 N/m with the mesh and the thickness.", "The moments are sizes, for each element's outermost atoms, however deep those lie. Each is within a sphere whose radius is about 0.4 of its atom's shortest bond, so a change in that bond at the face changes the value by that alone.", "The cut breaks 24.1 Mo–B (2.34 to 2.35 Å), 20.1 Mo–Mo (2.92 to 3.16 Å), 16.0 Mo–Mn (2.66 Å) and 8.0 Mn–B (2.34 to 2.35 Å) bonds per nm², for the two new faces together.", "The slab is bare and stoichiometric. A learned potential (PET-OMat) chose its cut and starting positions, from which r²SCAN relaxed it. A reconstruction may have been missed, and no other thickness was tried.", "The remaining notes are on the crystal's structure and ground state.", "r²SCAN can give a metal moments that are too large, or that the real one lacks, and can choose the wrong order."], "caution": "The crystal's structure or ground state is in some doubt; see the notes after the results.", "values": {"surface_energy_J_per_m2": 3.01, "work_function_eV": 4.62, "tensile_surface_stress_averaged_over_directions_N_per_m": 3.0, "outer_atoms_move_out_from_slab_middle_A": {"B": -0.1}, "moment_within_spheres_of_topmost_atoms_μB": {"Mn": 3.19}, "their_moment_within_spheres_in_the_crystal_μB": {"Mn": 2.75}}, "structure": {"cell": {"a": 5.81, "c": 3.158}, "sites": [["Mo", "4g", 0.1775, 0.6775, 0], ["Mn", "2b", 0, 0, 0.5], ["B", "4h", 0.3878, 0.8878, 0.5]], "relaxed_in": "r²SCAN", "starting_structure": "a calculated one from the Materials Project", "slab": {"atoms": 100, "thickness_A": 10.7, "surface_cell": {"a": 10.35, "b": 10.38, "gamma": 68.2}}}, "ground_state": {"method": "r²SCAN", "program": "dft", "energy_above_hull_meV_per_atom": 0, "magnetic_order": "antiferromagnetic"}, "notes_on_the_results": {"notes": ["The remaining notes are on the crystal's structure and ground state.", "Learned potentials relaxed some other structures of this formula and put them higher, and DFT didn't calculate them, so one may still be lower.", "In its magnetic order, a distortion strains the crystal by up to 0.2%, which is averaged out in the structure that is given."]}, "run_times": {"this_property": ["The learned potential PET-OMat, first guess at the structure, which DFT may not use (20 atoms): 11 s on 4 vCPUs (AMD EPYC).", "The learned potential PET-OMat, screening and relaxations of candidate slabs, 4 runs: from 62 s (at most 96 atoms, 1 face) to 3.0 min (at most 96 atoms, 6 faces) on 16 vCPUs, summing to 8.1 min.", "r²SCAN relaxation in a fixed cell, 5 runs (spin-polarised, cell with vacuum): from 95 s (40 atoms, 60 k-points, 5 steps) to 5.6 min (100 atoms, 16 k-points, 6 steps) on 16 vCPUs (AMD EPYC), summing to 16 min.", "r²SCAN single point, 8 runs (spin-polarised): from 44 s (20 atoms, 1,008 k-points) to 3.5 min (80 atoms, 63 k-points, cell with vacuum) on 16 vCPUs (AMD EPYC), summing to 17 min.", "r²SCAN single point (40 atoms, 90 k-points, spin-polarised, cell with vacuum): 6.7 min on 16 vCPUs (AMD EPYC).", "Together these used 13 vCPU-hours.", "These runs were for 5 cuts of its faces together."]}}